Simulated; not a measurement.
{"property": "capture of carriers at a defect's level", "host": "wurtzite AlN", "formula": "AlN", "space_group": "P6_3mc", "defect": "C on a site of N next to a vacancy of Al", "symbol": "C_N–v_Al", "level": "(+3/+2)", "series": ["Capture at the levels of C_N–v_Al in wurtzite AlN", "Capture at the (+3/+2) level of C_N in wurtzite AlN, alone and with a neighbouring defect", "Capture at the (+3/+2) level of v_Al in wurtzite AlN, alone and with a neighbouring defect"], "method": "Every value is calculated by DFT, and not measured, in our plane-wave PAW DFT code. Each is under its method's name: the screened hybrid HSE06; DD-r²SCAN, which is r²SCAN with a share of 1/ε∞ = 0.236 of unscreened exact exchange; the middle-range hybrid HISS; or plain r²SCAN, whose gap is too narrow. The cell has 160 sites, on r²SCAN's lattice, with one mean-value k-point and smooth cutoffs centred on 480 eV (HSE06 and HISS) and 510 eV (DD-r²SCAN and r²SCAN). Each charge's start came from a search of many sites, shapes and spins in r²SCAN and HSE06, on an earlier build. HSE06 relaxed those starts. To find two states that a downhill path joins, one charge's structure is then given the other charge and relaxed. Each method relaxed both states at those spins, and followed each along the line through the minima, with closed shells kept unpolarised. Lower electronic states were searched for at both minima's structures, and not at the other points. The points take a looser SCF tolerance than the default, which moved a test's energy by under 0.2 meV. Where the carrier leaves its orbital on the defect, the difference of the two curves is extended as a straight line. Levels have Kumagai and Oba's correction (Phys. Rev. B 89, 195205), and count from that method's own band edges. The ions beyond the cell are added, as a second vibration that a point charge displaces, to the relaxation energies, Huang–Rhys factors, light, barriers and cross-sections. Cross-sections follow Alkauskas, Yan and Van de Walle (Phys. Rev. B 90, 075202), on each method's anharmonic curves. All take HSE06's electron–phonon coupling with the bands within 26 meV of the edge, uncorrected for the cell's charge, and a point charge's Sommerfeld factor at HSE06's harmonic mean mass. That analysis is by our own code. There is no spin–orbit coupling, dispersion term, vibrational entropy or narrowing of the gap by vibrations.", "lab_check": {"result": "This kind missed most of the marks that were set before it was compared with measurements. Only its levels passed. The figures are HSE06's, mostly for Si, Ge and GaN, and no gate oxide or silicon nitride was checked.", "levels": "Passed in HSE06 and DD-r²SCAN, and missed in the other two. 55 of 57 were found, and missed by 0.13 eV on average (10% of the gap), and by up to 0.67. DD-r²SCAN's missed by 0.13, HISS's by 0.18 and r²SCAN's by 0.28. Differences within a host missed by 0.14 eV, which is 90% of their mean size, though those over 0.2 eV had the right sign in 93% of pairs. The only three in oxides (Ga₂O₃ and ZnO) were all about 0.4 eV too shallow (34 to 71% of their depth). HSE06's gaps of GaN and AlN are 8% too narrow, and the other hybrids' 5 to 16% too wide. Oxides' gaps may be further off.", "relaxation_energies": "Missed. 20 were too large by 0.17 eV on average (53% of the measured mean), as an offset and not a factor, and the other hybrids' were larger still. In GaN about 0.07 eV of that comes from how the measured ones are defined. Changes within a host were good to 28%, and those over 0.1 eV had the right sign in 96% of pairs. Ten phonon energies were 37% too low, largely as they leave out the ions beyond the cell.", "light": "Missed. All 16 energies were too low, by 0.45 eV on average (17%; DD-r²SCAN's missed by 12% and HISS's by 11%) and by up to 1.3 in ZnO, though changes over 0.2 eV within a host all had the right sign. Ten widths in GaN were within 11% on average, but their order was unreliable.", "cross_sections": "Missed badly. 30 of 44 got a value. The 16 that release under three times their relaxation energy were off by a median factor of 10, and by up to 10⁵. The other 14 were off by a median factor of about 6,000, and by up to 10¹⁰ or more, nearly all too low, as were all 7 at attractive centres.", "barriers": "Missed. The cross-sections' own had a value for only 11, which missed by 0.02 eV on average, or as much as their size. Of the 16 classical barriers on the curves, 8 were under 0.1 eV, and the rest were 0.12 to 2.3 eV. So a high barrier or a small cross-section here doesn't show that the real capture is slow."}, "known_error": "A random sample, of 69 levels of 25 defects, was repeated in HSE06 in a cell about twice as large, at one k-point. In gaps over 2 eV the levels moved by 0.3% of the gap on average, the relaxation energies by 1.5% of their mean and the barriers by 5% of theirs. In narrower gaps those were 1.3%, 7% and 27%, the last mostly in a few cases. Cross-sections typically moved under twofold, but at worst by over 10⁵ (in Ge). By the later, fuller set of those repeats, about one in nine distances between the minima, and one in seven Huang–Rhys factors, moved by 10% or more. Searching 26 crossings in all coordinates changed their barriers by about 20% of their mean, and lowered 5 by over 0.1 eV. In a small cell, VASP's HSE06 repeated 172 sums of the two relaxation energies to 0.3% of their mean in the wider gaps, and to 0.5% in the narrower. In one more it ended in another electronic state, and was 55% higher. A barrier that rests on an extended curve is rough. Searching 61 defects again, with three times the random moves, found a lower state at 7 of their 183 stable charges (4%).", "definitions": "Q is the mass-weighted distance along the straight line from the higher charge's minimum (x = 0) to the lower's (x = 1). A charge's relaxation energy is its energy at the other's structure above its own minimum. Its phonon energy is from the cell's curvature along Q about that minimum, and its Huang–Rhys factor counts the phonons in its relaxation. A barrier on the curves is the least classical energy at which the two states meet, with the carrier at its band's edge. Tunnelling or a crossing off the line can make a real activation energy far lower, and a repulsive centre's field adds to it. Marcus's is (released − λ)²/4λ, for the mean relaxation energy λ, where the two are within twofold. A capture is inverted if it releases more than the final charge's relaxation energy. Light's energies are vertical ones, between the level and that band's edge. They're given where they lie in the gap and both charges keep the carrier on the defect, and don't show that it glows. A width is at half height, for a Gaussian. It takes one vibration along the line for all those in the cell, and so is narrower than they would give wherever soft and stiff ones both take part. A cross-section is for direct capture by many phonons alone, into one final structure, and is the coefficient over √(3kT/m), with the density-of-states mass. It leaves out capture through excited or hydrogen-like states, other vibrations, Auger capture and light, so a real one can be far larger. The carrier is taken to be in its band, though many oxides trap holes by themselves. A host's atom between the sites, with an empty site beside it, has sometimes just swung aside by about 1 Å, with its bonds whole. A small v is a vacancy.", "notes_with_values_in_HSE06_unless_they_name_another_method": ["Some of these results are doubtful; see the notes after them."], "band_gap_eV": {"HSE06": 5.59, "DD-r²SCAN": 6.65, "HISS": 6.62, "r²SCAN": 4.91}, "level_above_valence_band_eV": {"HSE06": 0.93, "DD-r²SCAN": 1.52, "HISS": 1.46, "r²SCAN": 0.44}, "distance_between_the_minima_u½Å": {"HSE06": 2.11, "DD-r²SCAN": 2.11, "HISS": 2.15, "r²SCAN": 2.03}, "longest_move_of_an_atom_Å": {"HSE06": 0.28, "DD-r²SCAN": 0.29, "HISS": 0.29, "r²SCAN": 0.28}, "part_of_each_relaxation_energy_from_ions_beyond_the_cell_eV": 0.2, "states": [{"charge": 3, "net_spin_μB": 1, "structure_in_HSE06": "One C lies between the sites, with 3 N at 1.36 to 1.44 Å and 2 Al at 2.31 Å. A 4-fold site of N is empty, 2.41 Å from the C. A 4-fold site of Al is empty, 1.19 Å from the C. The two empty sites are 1.89 Å apart. Of the host's other atoms, these have drawn together: Al–N from 3.08 to 2.20 Å. Of the host's other atoms, these have drawn apart: Al–N from 1.90 to 3.33 Å.", "relaxation_energy_eV": {"HSE06": 0.86, "DD-r²SCAN": 0.98, "HISS": 1.03, "r²SCAN": 0.75}, "phonon_energy_meV": {"HSE06": 38, "DD-r²SCAN": 40, "HISS": 40, "r²SCAN": 38}, "Huang_Rhys_factor": {"HSE06": 19.0, "DD-r²SCAN": 21.0, "HISS": 22.0, "r²SCAN": 16.0}}, {"charge": 2, "net_spin_μB": 0, "structure_in_HSE06": "One C lies between the sites, with 3 N at 1.37 to 1.43 Å and 2 Al at 2.30 Å. A 4-fold site of N is empty, 2.41 Å from the C. A 4-fold site of Al is empty, 1.19 Å from the C. The two empty sites are 1.89 Å apart. Of the host's other atoms, these have drawn together: Al–N from 3.08 to 2.24 Å. Of the host's other atoms, these have drawn apart: Al–N from 1.90 to 3.32 Å.", "relaxation_energy_eV": {"HSE06": 1.21, "DD-r²SCAN": 1.25, "HISS": 1.3, "r²SCAN": 1.14}, "phonon_energy_meV": {"HSE06": 48, "DD-r²SCAN": 48, "HISS": 49, "r²SCAN": 48}, "Huang_Rhys_factor": {"HSE06": 23.0, "DD-r²SCAN": 24.0, "HISS": 24.0, "r²SCAN": 22.0}}], "electron_capture": {"reaction": "C_N–v_Al(+3) + e⁻ → C_N–v_Al(+2)", "centre": "attractive", "energy_released_eV": {"HSE06": 4.66, "DD-r²SCAN": 5.13, "HISS": 5.16, "r²SCAN": 4.46}, "barrier_rests_on_an_extended_curve_in": "HSE06, DD-r²SCAN, HISS and r²SCAN", "barrier_on_the_curves_eV": {"HSE06": "over 2.5", "DD-r²SCAN": "over 2.5", "HISS": "over 1.3", "r²SCAN": "over 2.5"}, "Marcus's_barrier_eV": {"HSE06": "over 2.5", "DD-r²SCAN": "over 2.5", "HISS": "over 2.5", "r²SCAN": "over 2.5"}, "emitted_light_eV": {"HSE06": 3.45, "DD-r²SCAN": 3.88, "HISS": 3.86, "r²SCAN": 3.32}, "its_width_at_0_K_eV": {"HSE06": 0.6, "DD-r²SCAN": 0.61, "HISS": 0.62, "r²SCAN": 0.59}, "absorbed_light_that_frees_the_carrier_eV": {"HSE06": 5.52, "DD-r²SCAN": 6.11, "HISS": 6.19}, "doubts_on_the_cross_section": "In HSE06 the capture releases over three times its relaxation energy, where one vibration gives far too little, and other routes usually take over. An attractive centre often captures much faster through its hydrogen-like states.", "direct_multiphonon_cross_section_at_300_K_cm²": {"HSE06": "under 1e-24", "DD-r²SCAN": "under 1e-24", "r²SCAN": "under 1e-24"}, "in_HSE06": {"coupling_eV_per_u½Å": 0.056, "coupling_taken_at": "C_N–v_Al(+2)", "Sommerfeld_factor_at_300_K": 33.0}}, "hole_capture": {"reaction": "C_N–v_Al(+2) + h⁺ → C_N–v_Al(+3)", "centre": "repulsive", "energy_released_eV": {"HSE06": 0.93, "DD-r²SCAN": 1.52, "HISS": 1.46, "r²SCAN": 0.44}, "barrier_rests_on_an_extended_curve_in": "DD-r²SCAN and HISS", "barrier_on_the_curves_eV": {"HSE06": 0.0, "DD-r²SCAN": 0.04, "HISS": 0.02, "r²SCAN": 0.06}, "Marcus's_barrier_eV": {"HSE06": 0.0, "DD-r²SCAN": 0.04, "HISS": 0.02, "r²SCAN": 0.07}, "emitted_light_eV": {"HSE06": 0.07, "DD-r²SCAN": 0.54, "HISS": 0.43}, "absorbed_light_that_frees_the_carrier_eV": {"HSE06": 2.15, "DD-r²SCAN": 2.77, "HISS": 2.76, "r²SCAN": 1.59}, "doubts_on_the_cross_section": "A point charge overstates the repulsion of so heavy or weakly screened a carrier.", "direct_multiphonon_cross_section_at_300_K_cm²": {"HSE06": 9.7e-21, "DD-r²SCAN": 3e-21, "HISS": 5.2e-21, "r²SCAN": 1.9e-21}, "its_range_among_the_hybrids_in_decades": 0.5, "in_HSE06": {"coupling_eV_per_u½Å": 0.012, "coupling_taken_at": "C_N–v_Al(+3)", "Sommerfeld_factor_at_300_K": 4.3e-06, "coefficient_at_300_K_cm³_per_s": 9e-14, "cross_section_cm²": {"150 K": 2.3e-22, "450 K": 5.4e-20}, "its_activation_energy_near_300_K_eV": 0.12}}, "agreement_between_methods": {"the_level_lies": {"in the gap's lower half": "HSE06, DD-r²SCAN, HISS and r²SCAN"}, "the_lower_barrier_on_the_curves_is": {"the hole's": "HSE06, DD-r²SCAN and r²SCAN"}, "the_electron's_capture_is": {"inverted": "HSE06, DD-r²SCAN, HISS and r²SCAN"}, "the_hole's_capture_is": {"inverted": "HSE06, DD-r²SCAN and HISS", "not inverted": "r²SCAN"}, "range_of_λ_among_the_hybrids_as_percent_of_its_mean": 12}, "atoms_in_HSE06": {"orbital_that_takes_the_carrier": "By Löwdin's projections at x = 0.5 and one k-point, which can make like atoms differ, it has 20% on Al1 (mostly p), 19% on Al2 (mostly p) and 19% on Al3 (mostly p), and 4% on the half of the atoms that is furthest from the defect.", "bonds_and_near_distances_that_change_most_Å_from_+3_to_+2": ["Al2–Al3 3.32 → 3.00", "Al1–N3 1.888 → 1.942", "N6–Al2 1.847 → 1.898", "Al3–N5 1.845 → 1.895", "N8–Al1 1.820 → 1.869", "Al1–N9 1.820 → 1.869", "Al3–N7 1.837 → 1.881", "N1–N4 3.156 → 3.177"], "columns": "atom | place at x = 0, in Å from the defect's middle | move to x = 1, in Å | moments at x = 0 and 1, in μB", "nearest_atoms": ["C1 | -0.85 0.49 -0.50 | 0.00 0.00 0.00 | 0.01 0.00", "N1 | -0.55 1.76 -0.11 | 0.00 0.01 0.01 | 0.00 0.00", "N2 | -1.80 -0.41 -0.11 | -0.01 0.00 0.01 | 0.00 0.00", "N3 | -0.34 0.20 -1.81 | -0.01 0.00 0.01 | 0.03 0.00", "Al1 | 1.29 -0.74 -2.04 | 0.05 -0.03 0.28 | 0.18 0.00", "Al2 | 1.24 -2.62 0.60 | 0.03 0.17 -0.06 | 0.20 0.00", "Al3 | 2.90 0.24 0.61 | -0.13 -0.11 -0.07 | 0.19 0.00", "N4 | -0.34 0.20 2.62 | -0.01 0.00 0.03 | 0.02 0.00", "Al4 | -0.34 2.12 -2.05 | 0.00 -0.01 0.00 | 0.00 0.00", "Al5 | -2.00 -0.76 -2.06 | 0.01 0.00 0.00 | 0.00 0.00", "N5 | 2.71 1.95 -0.06 | -0.01 -0.02 0.01 | 0.02 0.00", "N6 | -0.33 -3.33 -0.07 | 0.02 0.02 0.01 | 0.02 0.00", "N7 | 2.75 0.19 2.44 | -0.01 -0.01 -0.02 | 0.02 0.00", "N8 | 1.20 -2.49 -2.54 | 0.01 0.02 0.01 | 0.03 0.00", "N9 | 2.76 0.20 -2.54 | -0.01 -0.02 0.01 | 0.03 0.00"]}, "curves_in_HSE06": {"columns": "x | Q in u½Å | the cell's energy in eV above its own minimum, of C_N–v_Al(+3) | of C_N–v_Al(+2). Brackets mark a point that the curve leaves out, as one charge's electrons are changing their state there or before it, and a dash one that wasn't obtained.", "points": ["-2.06 | -4.33 | 2.458 | (5.838)", "-1.44 | -3.04 | 1.369 | (4.412)", "-0.91 | -1.91 | 0.578 | 3.076", "-0.42 | -0.88 | 0.130 | 1.886", "0.00 | 0.00 | 0.000 | 1.014", "0.25 | 0.53 | 0.050 | 0.596", "0.50 | 1.05 | 0.201 | 0.277", "0.75 | 1.58 | 0.440 | 0.072", "1.00 | 2.11 | 0.662 | 0.000", "1.35 | 2.85 | 0.959 | 0.159", "1.67 | 3.53 | 1.470 | 0.623", "1.99 | 4.19 | (2.307) | 1.426", "2.30 | 4.85 | (3.542) | 2.632"]}, "host_crystal": {"primitive_cell_Å": ["3.1071 0.0000 0.0000", "-1.5536 2.6908 0.0000", "0.0000 0.0000 4.9789"], "supercell_matrix": [[-4, 0, 0], [1, -2, 2], [2, 5, 0]], "nearest_image_Å": 12.4, "means_over_directions_in_r²SCAN": {"optical_permittivity": 4.24, "static_permittivity": 8.23, "mean_longitudinal_optical_phonon_meV": 113}, "masses_of_one_band_and_valley_in_HSE06": {"electron": {"density_of_states": 0.3, "harmonic_mean": 0.3}, "hole": {"density_of_states": 1.6, "harmonic_mean": 0.64}}}, "notes_on_the_results": {"notes_with_values_in_HSE06_unless_they_name_another_method": ["In C_N–v_Al(+3), C has left its site.", "The search for starts, in HSE06 or r²SCAN, met a state well under its own lowest C_N–v_Al(+3), at this charge or another, in which the host had rearranged further or another defect had formed. That state wasn't taken as a start.", "In C_N–v_Al(+2), C has left its site.", "The search for starts, in HSE06 or r²SCAN, met a state well under its own lowest C_N–v_Al(+2), at this charge or another, in which the host had rearranged further or another defect had formed. That state wasn't taken as a start.", "In HSE06, DD-r²SCAN, HISS and r²SCAN the charge correction of C_N–v_Al(+3) is large or fits poorly, so the level is less sure.", "In HSE06, DD-r²SCAN, HISS and r²SCAN the charge correction of C_N–v_Al(+2) is large or fits poorly, so the level is less sure.", "In HSE06 the carrier moves to other atoms on the way to the valence band, and the curves follow it. Its first orbital might give a lower barrier.", "In DD-r²SCAN and HISS the carrier changes its orbital on the defect between the minima. The curves keep to one orbital, so barriers beyond that change are less sure."]}, "run_times": ["HSE06 relaxation and search for lower electronic states in our DFT code, 3 runs (159 atoms): 15 to 18 s each on one H100.", "HSE06 in our DFT code: both charges' relaxations, the points of both curves, and the searches for lower electronic states (159 atoms): 117 s on one H100.", "HSE06 relaxation of the perfect supercell, and band edges in the primitive cell, in our DFT code (160 atoms): 16 s on one H200.", "HSE06 electron–phonon couplings with the band edges in our DFT code (159 atoms): 79 s on one H100.", "DD-r²SCAN in our DFT code: both charges' relaxations, the points of both curves, and the searches for lower electronic states (159 atoms): 148 s on one H100.", "DD-r²SCAN relaxation of the perfect supercell, and band edges in the primitive cell, in our DFT code (160 atoms): 17 s on one H200.", "HISS in our DFT code: both charges' relaxations, the points of both curves, and the searches for lower electronic states (159 atoms): 219 s on one H100.", "HISS relaxation of the perfect supercell, and band edges in the primitive cell, in our DFT code (160 atoms): 34 s on one H200.", "r²SCAN in our DFT code: both charges' relaxations, the points of both curves, and the searches for lower electronic states (159 atoms): 568 s on 32 vCPUs (AMD EPYC 9755).", "r²SCAN relaxation of the perfect supercell, and band edges in the primitive cell, in our DFT code (160 atoms): 12 s on one H200."]}